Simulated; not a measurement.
{"formula": "Ti7Bi2", "space_group": "P-62m", "property": "magnetic moments under pressure", "method": {"name": "r²SCAN, from cells of slightly less and more volume with the shape and atoms relaxed, at 0 K", "program": "dft", "known_error": "In our tests of r²SCAN on three strongly magnetic metals, the net moment's fall with pressure was within 12% of the measured one in two of them, but three times too small in YFe₂, and in 29 crystals whose d ln m/d ln V was 1 or more, another meta-GGA found no magnetic order in half, and typically differed by a factor of two in the rest."}, "notes": ["The values leave out spin–orbit coupling."], "caution": "Some of these results are doubtful; see the notes after them.", "values": {"log_moment_slope_with_log_volume": 7.51, "hydrostatic_bulk_modulus_GPa": 89.8}, "structure": {"cell": {"a": 7.382, "c": 3.693}, "sites": [["Ti", "1a", 0, 0, 0], ["Ti", "3f", 0.384, 0, 0], ["Ti", "3g", 0.7621, 0, 0.5], ["Bi", "2d", "1/3", "2/3", 0.5]], "relaxed_in": "r²SCAN", "starting_structure": "a calculated one from the Open Quantum Materials Database"}, "ground_state": {"method": "r²SCAN", "program": "dft", "energy_above_hull_meV_per_atom": 90, "magnetic_order": "ferrimagnetic", "kind_of_order_is_decided_in_this_method": false}, "notes_on_the_results": {"notes": ["With 2% less and more volume (steps of 0.02 in ln V), and the shape and atoms relaxed, in the same magnetic order, the pressure changes by +1.89 and −1.70 GPa, which is a bulk modulus of 89.8 GPa. Each 1% of volume changes a by 0.23% and c by 0.55%.", "The integral of the spin density's size, which is 0.33 μB per atom, changes by −15.51% when squeezed and by +14.54% when stretched, so d ln m/d ln V is 7.51.", "Its elastic constants didn't settle whether the structure is mechanically stable, and these results are for it with its symmetry kept.", "The remaining notes are on the crystal's structure and ground state.", "DFT often gives a metal weak moments that the real one lacks, so this one's may not be real.", "In its magnetic order, a distortion shifts atoms by up to 0.02 Å, which is averaged out in the structure that is given."]}, "run_times": {"this_property": ["r²SCAN relaxation in a fixed cell, 6 runs (9 atoms, 540 k-points, spin-polarised): from 45 s (4 steps) to 2.4 min (5 steps) on 16 vCPUs, summing to 6.9 min."]}}